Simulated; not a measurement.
{"formula": "Rb3AgNi2Cl9", "space_group": "P-3m1", "property": "altermagnetism and spin splitting", "method": {"name": "r²SCAN+U (U = 2.4 eV on Ni)", "program": "dft", "known_error": "Its classing of a given order agreed with a second analysis for all 137 antiferromagnets in our tests, so it is as sure as the calculated order and structure."}, "notes": ["In the calculated order, spins are opposed in all of the Ni–Ni pairs at 4.90 Å and in none at 6.99 Å. The real crystal's pattern can be another.", "The remaining notes are on the crystal's structure and ground state.", "r²SCAN+U can choose the wrong magnetic order, or give one to a crystal that really has none."], "caution": "The crystal's structure or ground state is in some doubt; see the notes after the results.", "values": {"is_altermagnet": false, "largest_spin_moment_within_a_sphere_μB": 1.6}, "structure": {"cell": {"a": 6.985, "c": 8.595}, "sites": [["Rb", "1a", 0, 0, 0], ["Rb", "2d", "1/3", "2/3", 0.3318], ["Ag", "1b", 0, 0, 0.5], ["Ni", "2d", "1/3", "2/3", 0.8383], ["Cl", "3e", 0.5, 0, 0], ["Cl", "6i", 0.1736, 0.8264, 0.6752]], "relaxed_in": "r²SCAN+U (U = 2.4 eV on Ni)", "starting_structure": "a calculated one from the Alexandria database"}, "ground_state": {"method": "r²SCAN+U", "program": "dft", "energy_above_hull_meV_per_atom": 52, "magnetic_order": "antiferromagnetic"}, "notes_on_the_results": {"notes": ["It isn't an altermagnet, since a translation takes one spin's atoms to the other's, which makes the two spins' bands the same at every k-point. None of the orders that were searched is one.", "The remaining notes are on the crystal's structure and ground state.", "The ground state's Fermi level lies about 0.2 eV below a gap of about 1.8 eV, with 2 holes between them for every 30 atoms.", "The crystal comes out as a metal with its U, which suits insulators: a U favours moments, and an order of charges or orbitals that would open a gap can be missed."]}}